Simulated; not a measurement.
{"formula": "GaAl3N4", "space_group": "Pm", "property": "core-level binding energy in X-ray photoemission", "of": {"line": "Ga 2p3/2"}, "method": {"name": "HSE06 without the valence electrons' spin–orbit coupling, with a core electron taken out of one atom in a supercell of 64 atoms, and the valence electrons relaxed (ΔSCF)", "program": "dft", "known_error": "In our tests without moments, this calculation in HSE06 put 15 measured lines of elements past Ti too low by 0.4 to 2.8 eV, so only differences between one element's crystals should be set against measurements."}, "notes": ["The hole leaves the supercell charged. The DFT code adds 0.53 eV for its periodic images, with the electrons' permittivity of 4.4 to 4.6 that it gives in r²SCAN.", "Counted from the valence band's top, an energy tells as much of that top as of the atom's charge, and a spectrum that is counted from the Fermi level would lie higher.", "The energies are the calculation's own, with no measured line to set their scale. In the supercell, the DFT code's search for a lower state of the electrons was off. Satellites, vibrations and surfaces are left out.", "The remaining notes are on the crystal's structure and ground state.", "The gap in r²SCAN is typically 20 to 30% too narrow, by our tests."], "structure": {"cell": {"a": 5.038, "b": 3.125, "c": 5.411, "beta": 90.04}, "sites": [["Ga", "1a", 0, 0, 0], ["Al", "1a", 0.4985, 0, 0.3346], ["Al", "1b", 0.4988, 0.5, 0.8313], ["Al", "1b", 0.9992, 0.5, 0.4989], ["N", "1a", 0.3888, 0, 0.9999], ["N", "1a", 0.8761, 0, 0.3403], ["N", "1b", 0.3768, 0.5, 0.4991], ["N", "1b", 0.8741, 0.5, 0.8255]], "relaxed_in": "r²SCAN", "starting_structure": "a calculated one from the Materials Project"}, "values": {"binding_energy_from_the_valence_band_top_eV": 1111.98, "counted_from": "the valence band's top"}, "ground_state": {"method": "r²SCAN", "program": "dft", "energy_above_hull_meV_per_atom": 4, "magnetic_order": "none"}, "notes_on_the_results": {"notes": ["The same calculation in plain r²SCAN gives 1117.99 eV. Part of that difference is the core's own, and alike in all of the element's crystals."]}, "run_times": {"this_property": ["HSE06 single point (8 atoms, 64 k-points): 11 s on 16 vCPUs (AMD EPYC).", "r²SCAN DFPT permittivity and Born charges with their ground state (8 atoms, 108 k-points, 108-point k-mesh for the density and further k-points of its own for the field's response): 5 s on 16 vCPUs (AMD EPYC).", "pydefect, image-charge correction: 2 s on 4 vCPUs (AMD EPYC).", "HSE06 ΔSCF core-level binding energy from a ground state and a spin-polarised core-hole run (64 atoms, 8 k-points): 8.2 min on 16 vCPUs (AMD EPYC).", "r²SCAN single point (8 atoms, 64 k-points): 6 s on 4 vCPUs (AMD EPYC).", "r²SCAN ΔSCF core-level binding energy from a ground state and a spin-polarised core-hole run (64 atoms, 8 k-points): 24 s on 16 vCPUs (AMD EPYC).", "Together these used 2.4 vCPU-hours."]}}